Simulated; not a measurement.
{"formula": "Ba4AuIn", "space_group": "C2/c", "property": "relaxed structure and formation energy", "method": {"name": "r²SCAN", "program": "dft", "known_error": "On alloys and other crystals with few anions or none in our tests, it missed measured formation enthalpies by 0.05 eV per atom and volumes by 1.5% on average. Its competing phases and elements may have used any of our builds. Put on one zero, their energies agreed within 0.13 meV per atom in nine of ten, but about one magnetic run in fifty ended in another state."}, "notes": ["A learned potential took the relaxation's first steps, and DFT finished it. No distortion of lower symmetry was looked for, except any that an order of spins or orbitals brings, so the crystal may be unstable against one.", "The values with spin–orbit coupling rest on a further run, with no atom moved and the spins started along c. All the others leave it out.", "The hull is built from a list of measured and predicted phases of these elements, in the same method. Most of those were relaxed by a learned potential and then loosely by DFT, which in a few left the potential's cell as it was.", "In our tests the cohesive energies of 22 transition metals missed by 0.4 eV per atom on average, and a compound carries its elements' errors in proportion.", "The states at the Fermi level are averaged over about 0.1 eV.", "A label such as Ba1 counts that element's sites, in the structure's order.", "The formation energy is relative to bcc Ba, fcc Au and tetragonal In.", "Our list of phases has no other structure of this formula, so none was compared.", "r²SCAN can give a metal moments that are too large, or that the real one lacks, and can choose the wrong order."], "caution": "Some of these results are doubtful; see the notes after them.", "structure": {"cell": {"a": 10.747, "b": 15.801, "c": 7.766, "beta": 124.08}, "sites": [["Ba", "8f", 0.1197, 0.1794, 0.0889], ["Ba", "8f", 0.2078, 0.4415, 0.2873], ["Au", "4e", 0, -0.0007, 0.25], ["In", "4e", 0, 0.6333, 0.25]], "relaxed_in": "r²SCAN", "before_relaxation": {"source": "a calculated one from the Alexandria database", "space_group": "C2/c", "cell": {"a": 10.862, "b": 15.805, "c": 7.828, "beta": 123.78}, "sites": [["Ba", "8f", 0.1209, 0.1785, 0.0895], ["Ba", "8f", 0.204, 0.442, 0.2779], ["Au", "4e", 0, 0.0016, 0.25], ["In", "4e", 0, 0.6348, 0.25]]}}, "values": {"formation_energy_eV_per_atom": -0.451, "energy_above_hull_meV_per_atom": 55, "cohesive_energy_eV_per_atom": 2.78, "band_gap_eV": 0.0, "states_at_fermi_level_per_eV_per_atom": 0.91, "unenhanced_sommerfeld_coefficient_mJ_per_K2_per_mol_of_atoms": 2.14, "density_g_per_cm3": 5.24, "volume_Å3_per_atom": 45.51, "magnetic_order": "ferromagnetic", "kind_of_order_is_decided_in_this_method": false, "formation_energy_with_spin_orbit_eV_per_atom": -0.457, "band_gap_with_spin_orbit_eV": 0.0, "dimensions_of_bonding": 3, "is_polar": false, "nearest_neighbours_Å": {"Ba–Au": 3.32, "Ba–In": 3.62}, "neighbours": {"Ba1": "2 Au at 3.57 and 3.62 Å, 2 In at 3.62 and 3.68 Å and 8 Ba at 4.06 to 4.66 Å", "Ba2": "2 Au at 3.32 and 3.44 Å, 2 In at 3.65 and 3.68 Å and 9 Ba at 4.06 to 4.66 Å", "Au": "8 Ba at 3.32 to 3.62 Å", "In": "8 Ba (2 at 3.62, 2 at 3.65 and 4 at 3.68 Å)"}, "shortest_distances_of_other_pairs_Å": {"Au–Au": 3.88}, "lowest_mixture_of_other_formulas": [{"formula": "Ba28In11", "space_group": "Imm2", "share_of_atoms": 0.591, "formation_energy_eV_per_atom": -0.395, "structure_is_by_analogy": true}, {"formula": "Ba3Au2", "space_group": "R-3", "share_of_atoms": 0.379, "formation_energy_eV_per_atom": -0.657, "structure_is_from": "the Materials Project"}, {"formula": "BaAu", "space_group": "Pnma", "share_of_atoms": 0.03, "formation_energy_eV_per_atom": -0.789, "structure_is_from": "the Materials Project"}], "energy_above_that_mixture_meV_per_atom": 55}, "notes_on_the_results": {"notes": ["The magnetic order is undecided, since a rougher run with opposed spins, which are slight within the atomic spheres, ended near or below parallel spins and wasn't followed up.", "Its states at the Fermi level have no value with spin–orbit coupling, since the ground state and the further runs with it and without it don't all have the same net moment, which may or may not be the coupling's doing."]}, "run_times": {"relaxation_and_ground_state": ["The learned potential PET-MAD, first guess at the structure, which DFT may not use (12 atoms): 11 s on 4 vCPUs (Intel Xeon).", "r²SCAN single point, 2 runs (12 atoms): 21 s (60 k-points, light settings) and 34 s (3×3×3 k-mesh, spin-polarised) on 4 vCPUs (AMD EPYC).", "r²SCAN single point, 9 runs (spin-polarised, light settings): from 12 s (12 atoms, 60 k-points) to 3.2 min (24 atoms, 40 k-points) on 16 vCPUs (AMD EPYC), summing to 7.6 min.", "r²SCAN relaxation, 5 runs (12 atoms): from 19 s (168 k-points, 3 steps) to 1.7 min (168 k-points, spin-polarised, 5 steps) on 16 vCPUs (AMD EPYC), summing to 4.8 min.", "r²SCAN single point with band energies (12 atoms, 168 k-points, bands at 129 k-points, spin-polarised): 78 s on 16 vCPUs (AMD EPYC).", "r²SCAN single point with density of states (12 atoms, 36 k-points, 288-point k-mesh for the density of states, spin-polarised): 33 s on 16 vCPUs (AMD EPYC).", "r²SCAN+SOC single point with density of states, 2 runs (12 atoms, 36 k-points, 288-point k-mesh for the density of states): 2.4 to 2.8 min each on 16 vCPUs (AMD EPYC).", "r²SCAN+SOC single point with density of states (12 atoms, 36 k-points, 288-point k-mesh for the density of states): 7.3 min on 32 vCPUs (AMD EPYC).", "Together these used 9.2 vCPU-hours."]}}